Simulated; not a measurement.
{"formula": "CsBr", "space_group": "Pm-3m", "property": "relaxed structure and ground state", "method": {"name": "PBE", "program": "dft", "in_general": "The crystal is relaxed with density functional theory in a plane-wave PAW code, using PBE, a GGA functional, with spin. DFT starts from a learned potential's guess (PET-MAD or PET-OMat) where that lies near the starting structure, and from the starting structure too where the guess goes far. A few collinear magnetic orders are tried wherever a moment survives, and the relaxation keeps the starting symmetry unless such an order lowers it. All this is at 0 K, for perfectly ordered crystals, without zero-point energy, spin–orbit coupling, a Hubbard U or long-range dispersion forces."}, "structure": {"cell": {"a": 4.39}, "sites": [["Cs", "1a", 0, 0, 0], ["Br", "1b", 0.5, 0.5, 0.5]], "relaxed_in": "PBE", "starting_structure": "a measured one from the Crystallography Open Database", "before_relaxation": {"space_group": "Pm-3m", "cell": {"a": 4.286}, "sites": [["Cs", "1a", 0, 0, 0], ["Br", "1b", 0.5, 0.5, 0.5]]}}, "values": {"volume_Å3_per_atom": 42.3, "density_g_per_cm3": 4.18, "formation_energy_eV_per_atom": -1.768, "band_gap_eV": 4.25, "least_direct_gap_eV": 4.27, "magnetic_order": "none"}, "measured": ["Measured at an unlisted temperature: a = 4.286 Å (Wyckoff, Crystal Structures, volume 1, 1963; COD 9008788). That cell is probably in the old kX units, and so may be 0.2% too short. The relaxed volume is 7.5% larger."], "notes_on_the_results": {"notes": ["Relaxed CsBr: space group Pm-3m, 2 atoms in the primitive cell, 42.30 Å³ per atom, 4.18 g/cm³", "Neighbours: Cs has 8 Br at 3.80 Å [CsBr₈ cube]. Br has 8 Cs at 3.80 Å.", "Formation energy: −1.768 eV per atom, from bcc Cs (space group Im-3m) and solid Br₂ (space group Cmce).", "Magnetism: no moments survive from a start with parallel spins.", "Band gap (PBE): 4.25 eV, indirect, from M to Γ. The least direct gap is 4.27 eV, at Γ."]}, "run_times": {"this_calculation": ["The learned potential PET-MAD, first guess at the structure, which DFT may not use (2 atoms): 14 s on 4 vCPUs (Intel Xeon).", "PBE single point (2 atoms, 108 k-points, spin-polarised): 1 s on 4 vCPUs (AMD EPYC).", "PBE relaxation, 2 runs (2 atoms): 2 s (108 k-points, 5 steps) and 2 s (500 k-points, 2 steps) on 4 vCPUs (Intel Xeon).", "PBE single point with band energies, 2 runs (2 atoms, 108 k-points): 1 s (bands at 48 k-points) and 1 s (bands at 12 k-points) on 4 vCPUs.", "Together these used 84 vCPU-seconds."]}}